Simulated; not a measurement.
{"formula": "Sc2CrRu3", "space_group": "P6_3/mmc", "property": "optical response and colour of a metal", "method": {"name": "r²SCAN", "program": "dft", "known_error": "In our tests on 21 metals, its reflectance near 633 nm missed the measured one by 4 percentage points in the median, but by 19 to 28 in copper, TiN and AuAl₂, and in an earlier test by 38 in VN."}, "notes": ["The spectrum is that of independent particles, without local fields or spin–orbit coupling. The free electrons' damping isn't calculated, but taken as 0.1 eV. The transitions between bands are smeared by 0.1 eV, and their lifetimes, which would smooth peaks and dips, are left out.", "A reflectance is a flat surface's at normal incidence, and the colour is that of its mirror reflection in daylight. They and ε are means over polarisations. The film is free-standing and has that mean ε, and the sunlight is AM1.5G. The sphere is far smaller than the wavelength, and a value for a range is a mean over photon energy.", "These are the figures of the magnetic order that is given, and can change much with that order. The plasma energy and colour can be far off if the moments are false.", "The lowest plasmon is taken as the first energy at which ε₁ rises through zero with an ε₂ under 2, or under 5 if that zero is sharp. The strongest peak of energy loss can lie far higher. Over 8 eV ε₁ often grazes zero, so the plasmon can be many eV wide, and another zero could have counted. Its energy hasn't been tested against measurement.", "The remaining notes are on the crystal's structure and ground state.", "r²SCAN puts the magnetic metals Cr, Fe and Co too low in energy beside many of their compounds, so one that has been made can seem unstable, most of all where that element is among its competing phases.", "r²SCAN can give a metal moments that are too large, or that the real one lacks, and can choose the wrong order."], "structure": {"cell": {"a": 5.219, "c": 8.15}, "sites": [["Sc", "4f", "1/3", "2/3", 0.0663], ["Cr", "2a", 0, 0, 0], ["Ru", "6h", 0.8281, 0.6562, 0.25]], "relaxed_in": "r²SCAN", "starting_structure": "a calculated one from the Alexandria database"}, "values": {"unscreened_plasma_energy_of_free_electrons_eV": 3.06, "least_unscreened_plasma_energy_over_polarisations_eV": 2.69, "polarisation_of_plasmon_and_onset": "across c", "lowest_plasmon_eV": 10.04, "interband_onset_eV": null, "reflectance_percent": {"450 nm": 60, "550 nm": 62, "633 nm": 65, "650 nm": 65}, "permittivity_at_633_nm": {"ε1": -7.8, "ε2": 32}, "interband_ε2": {"0.5 eV": 104, "0.75 eV": 66, "1 eV": 57, "1.25 eV": 53, "1.5 eV": 44, "2 eV": 31, "3 eV": 19, "5 eV": 9.1}, "plasmonic_quality_−ε1/ε2_at_633_nm": 0.25, "colour_CIELAB": {"L*": 83, "a*": 2, "b*": 2, "C*": 3}, "sunlight_absorbed_by_an_opaque_piece_percent": 34, "daylight_through_a_10_nm_film_percent": 16, "width_of_hyperbolic_range_eV": 0.0, "absorption_of_a_small_sphere_in_water_um2_per_um3": {"400 to 700 nm": 11, "700 to 1350 nm": 3.0}, "mean_interband_ε2_from_800_to_2500_nm": 61}, "ground_state": {"method": "r²SCAN", "program": "dft", "energy_above_hull_meV_per_atom": 50, "magnetic_order": "antiferromagnetic"}, "notes_on_the_results": {"notes": ["The free electrons' plasma energy is 3.06 eV (3.2 across c and 2.7 along c). The plasmon is given for light polarised across c, where the crystal conducts best. With the transitions between bands, the lowest plasmon lies at 10.04 eV, where that polarisation's ε₁ rises through zero and ε₂, with the free electrons' part, is 1.0.", "For light polarised across c, the ε₂ of the transitions between bands is already over 1 at 0.3 eV, the lowest energy that is looked at, so no onset is given. A clear window, in which it stays under 1 just above the plasmon, is looked for only where the plasmon lies under 5 eV.", "At 633 nm, depending on the polarisation, it reflects 68% across c and 60% along c, a contrast of 8 points.", "The absorption of a small sphere of it in water has no strong, clear peak between 0.5 and 5 eV, but rises to 57 μm² per μm³ by 5 eV. The sphere's plasmon needs ε₁ near −3.5 and a small ε₂.", "From 0.57 eV to 1.39 eV, ε₁ is negative for one polarisation and positive for another. But to count as hyperbolic it has to be larger in size than ε₂ in both, and no such range is 0.05 eV wide. Within that stretch it comes nearest at 0.72 eV, where ε is −17 + 84i across c and 15 + 48i along c."]}, "run_times": {"this_property": ["r²SCAN single point with independent-particle optics (12 atoms, 600 k-points, 118 empty bands, k·p interpolation between the k-points, spin-polarised): 52 min on 16 vCPUs (AMD EPYC)."]}}